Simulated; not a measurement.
{"conductor": "Ni2Al3 (D513)", "space_group": "P-3m1 (164)", "shape": "a free-standing (10-10) film with both faces ending in Al", "atoms_in_the_bare_cut's_repeat": "Al10Ni6", "nominal_thickness_nm_at_r²SCAN's_lattice": 1.11, "series": ["The (10-10) films of Ni2Al3 (D513) with both faces ending in Al", "Conductors' bare films of about 1.15 nm in thickness"], "about": "The ballistic conductance counts the channels that are open along the current, with the atoms at rest. It's the most that this perfect periodic structure could pass, with ideal contacts, and isn't a resistivity: a real line conducts far less once it's longer than a mean free path, and roughness can scatter its surface's states most.", "method": "Plane-wave PAW DFT in VASP, in r²SCAN, PBEsol and RPBE, at 450 eV, with the datasets Al and Ni, about 15 Å of vacuum and no dipole correction. The structure is r²SCAN's, and in PBEsol and RPBE it's scaled evenly to that method's own bulk volume, without being relaxed again. The self-consistent run, which gives the work function, has a Gaussian smearing of 0.06 eV, and k-points that span 60 Å or more. In its fixed potential we took the bands and their slopes at 1395 k-points in r²SCAN, on a mesh that is 4 times as fine near the Fermi level. Our own script then continued each level linearly across its cell of that mesh, found the chemical potential at 300 K, and averaged the number of open channels over the electrons' energies. The bulk's values are calculated likewise, along the same direction. The nominal thickness is that of a layer that holds the conductor's atoms at the bulk's mean volume for an atom. The excess energy is at 0 K, over as much of the bulk crystal as its atoms make, with the rest as Al metal. That is a lower bound, as the conductor may form a richer compound before it can stand beside that element. 1 fΩ m² is 10⁻¹⁵ Ω m², and one quantum is 77.5 µS.", "structure_found_by": "It's a flat cut through the crystal. It keeps r²SCAN's bulk lattice along its plane, in the shortest repeat. PBEsol relaxed all its atoms, both as cut and from a shaken start with no symmetry. The shaken one ended no lower, to within 6 meV, so r²SCAN then relaxed the other. Longer repeats and other packings weren't searched, so it needn't be the lowest form, and a real film might reconstruct or break up. r²SCAN's relaxation has 0.1 eV of smearing, and k-points that span 40 Å or more. With those it also tried a start with parallel moments and one with mixed signs. No moment of 0.1 μB stayed that lowers the cell by 3 meV, so the final runs start with no spin.", "tests": "Our sums gave free electrons' exact conductance within 1% in one, two and three dimensions, but they can miscount at a node or a small gap, usually upwards, unless the mesh there is very fine. Several metals' bulk conductances are within about 1% of those that a second code, our DFT code, gave by another method, and CoSi's and CuAl2's within 3%. A finer mesh moved most tested bulks' by at most about 1%. In seven films, of Cu, Ru, Mo, NiAl, MoP, CoSi and NbAs, a cutoff of 600 eV, 5 Å more vacuum, denser k-points or a finer mesh for the bands moved r²SCAN's conductance by at most 1.1%, its excess energy by 0.4% and its work function by 0.03 eV (0.7%). ", "lab_check": "The conductance hasn't been checked against measurements. The work functions missed our check, on 24 clean faces of ten elements, in films of 1.5 nm or more, against Derry, Kern and Worth's recommended values (as arXiv:1902.07811 quotes them). On average r²SCAN's were 0.28 eV (5.9%) off, PBEsol's 0.20 eV (4.2%) and RPBE's 0.41 eV (8.7%), mostly too low, where our mark was 5%. Their changes between faces were 38 to 43% off, against a mark of 35%, though about 89% had the right sign.", "results": {"r²SCAN": {"ballistic_conductance_along": {"[1-210]": {"in_quanta_of_2e2_over_h_per_nm_of_width": 6.45, "per_area_of_the_cross_section_per_fOhm_m2": 0.45, "the_bulk's_per_fOhm_m2": 0.569, "over_the_bulk's": 0.792, "quanta_with_the_chemical_potential_shifted_by_eV": {"-0.2": 6.99, "-0.1": 6.3, "+0.1": 6.65, "+0.2": 7.06}, "conductivity_over_the_bulk's_if_all_states_had_one_lifetime": 0.708}, "[0001]": {"in_quanta_of_2e2_over_h_per_nm_of_width": 4.7, "per_area_of_the_cross_section_per_fOhm_m2": 0.329, "the_bulk's_per_fOhm_m2": 0.427, "over_the_bulk's": 0.769, "quanta_with_the_chemical_potential_shifted_by_eV": {"-0.2": 4.26, "-0.1": 3.96, "+0.1": 5.11, "+0.2": 5.42}, "conductivity_over_the_bulk's_if_all_states_had_one_lifetime": 0.633}}, "density_of_states_at_the_chemical_potential_per_eV_and_atom_of_the_conductor": 0.238, "the_bulk's_density_of_states": 0.245, "work_function_eV": 4.03, "excess_energy_eV_per_atom": 0.242, "excess_energy_per_nominal_surface_J_m2": 1.59}, "PBEsol": {"lengths_scaled_by": 1.0001, "ballistic_conductance_along": {"[1-210]": {"in_quanta_of_2e2_over_h_per_nm_of_width": 6.95, "per_area_of_the_cross_section_per_fOhm_m2": 0.486, "the_bulk's_per_fOhm_m2": 0.596, "over_the_bulk's": 0.815, "quanta_with_the_chemical_potential_shifted_by_eV": {"-0.2": 7.42, "-0.1": 6.85, "+0.1": 7.01, "+0.2": 7.95}, "conductivity_over_the_bulk's_if_all_states_had_one_lifetime": 0.748}, "[0001]": {"in_quanta_of_2e2_over_h_per_nm_of_width": 5.09, "per_area_of_the_cross_section_per_fOhm_m2": 0.356, "the_bulk's_per_fOhm_m2": 0.462, "over_the_bulk's": 0.77, "quanta_with_the_chemical_potential_shifted_by_eV": {"-0.2": 4.9, "-0.1": 4.33, "+0.1": 5.4, "+0.2": 5.89}, "conductivity_over_the_bulk's_if_all_states_had_one_lifetime": 0.628}}, "density_of_states_at_the_chemical_potential_per_eV_and_atom_of_the_conductor": 0.265, "the_bulk's_density_of_states": 0.273, "work_function_eV": 4.01, "excess_energy_eV_per_atom": 0.246, "excess_energy_per_nominal_surface_J_m2": 1.62}, "RPBE": {"lengths_scaled_by": 1.017, "ballistic_conductance_along": {"[1-210]": {"in_quanta_of_2e2_over_h_per_nm_of_width": 6.82, "per_area_of_the_cross_section_per_fOhm_m2": 0.469, "the_bulk's_per_fOhm_m2": 0.576, "over_the_bulk's": 0.814, "quanta_with_the_chemical_potential_shifted_by_eV": {"-0.2": 7.36, "-0.1": 6.83, "+0.1": 7.01, "+0.2": 8.29}, "conductivity_over_the_bulk's_if_all_states_had_one_lifetime": 0.751}, "[0001]": {"in_quanta_of_2e2_over_h_per_nm_of_width": 5.02, "per_area_of_the_cross_section_per_fOhm_m2": 0.345, "the_bulk's_per_fOhm_m2": 0.449, "over_the_bulk's": 0.768, "quanta_with_the_chemical_potential_shifted_by_eV": {"-0.2": 4.89, "-0.1": 4.36, "+0.1": 5.39, "+0.2": 5.94}, "conductivity_over_the_bulk's_if_all_states_had_one_lifetime": 0.631}}, "density_of_states_at_the_chemical_potential_per_eV_and_atom_of_the_conductor": 0.277, "the_bulk's_density_of_states": 0.286, "work_function_eV": 3.92, "excess_energy_eV_per_atom": 0.212, "excess_energy_per_nominal_surface_J_m2": 1.35}}, "agreement_on_the_conductance_per_area": {"[1-210]": {"range_across_methods_as_percent_of_their_mean": 7, "it_is": "below the bulk's in every method"}, "[0001]": {"range_across_methods_as_percent_of_their_mean": 8, "it_is": "below the bulk's in every method"}}, "inside_the_film": {"about": "In r²SCAN. The shares of the conductance along [1-210] weigh each state by its projections on the atoms' spheres, which favour d orbitals.", "layers": 10, "spacings_of_the_top_layers_in_the_bulk_and_here_A": [[1.155, 1.071], [1.155, 1.182], [1.155, 1.116]], "percent_of_the_conductance_by_layer_from_the_top": [["Al", 2.0], ["AlNi", 12.4], ["AlNi", 15.6], ["Al", 1.3], ["AlNi", 18.7], ["AlNi", 18.7], ["Al", 1.3], ["AlNi", 15.6], ["AlNi", 12.4], ["Al", 2.0]]}, "structure_in_r²SCAN": {"repeat_A": [[4.0005, 0.0, 0.0], [0.0, 4.8657, 0.0]], "currents'_directions": {"[1-210]": [1.0, 0.0, 0.0], "[0001]": [0.0, 1.0, 0.0]}, "atoms_A": [["Al", 2.0, 0.258, 7.576], ["Ni", 0.0, 0.654, 8.626], ["Al", 0.0, 3.089, 8.668], ["Ni", 2.0, 4.112, 9.791], ["Al", 2.0, 1.692, 9.867], ["Al", 0.0, -0.028, 10.945], ["Ni", 2.0, 0.709, 12.139], ["Al", 2.0, 3.157, 12.13], ["Ni", 0.0, 4.157, 13.261], ["Al", 0.0, 1.708, 13.27], ["Al", 2.0, 0.028, 14.455], ["Ni", 0.0, 0.754, 15.609], ["Al", 0.0, 3.174, 15.533], ["Ni", 2.0, 4.211, 16.774], ["Al", 2.0, 1.777, 16.732], ["Al", 0.0, -0.258, 17.824]]}, "run_times": ["r²SCAN relaxation of a bulk crystal, in VASP, 4 runs (1 to 5 atoms): 12 to 247 s each on 16 vCPUs (AMD EPYC).", "r²SCAN bands of a bulk crystal, in VASP (5 atoms): 416 s on 32 vCPUs (AMD EPYC).", "PBEsol relaxation of a bulk crystal, in VASP, 4 runs (1 to 5 atoms): 6 to 65 s each on 16 vCPUs (AMD EPYC, Intel Xeon).", "PBEsol bands of a bulk crystal, in VASP (5 atoms): 139 s on 32 vCPUs (AMD EPYC).", "RPBE relaxation of a bulk crystal, in VASP, 4 runs (1 to 5 atoms): 6 to 54 s each on 16 vCPUs (AMD EPYC).", "RPBE bands of a bulk crystal, in VASP (5 atoms): 192 s on 32 vCPUs (AMD EPYC).", "PBEsol relaxation of a film, in VASP, 2 runs (16 atoms): 236 to 591 s each on 16 vCPUs (AMD EPYC).", "r²SCAN relaxation of a film, in VASP (16 atoms): 395 s on 16 vCPUs (AMD EPYC).", "r²SCAN single point of a film, in VASP, 2 runs (16 atoms): 500 to 1,587 s each on 16 vCPUs (AMD EPYC).", "r²SCAN bands of a film, in VASP (16 atoms): 10,993 s on 16 vCPUs (Intel Xeon).", "r²SCAN single point of a bulk crystal, in VASP, 2 runs (1 to 5 atoms): 20 to 590 s each on 16 vCPUs (AMD EPYC).", "PBEsol bands of a film, in VASP (16 atoms): 3,301 s on 16 vCPUs (Intel Xeon).", "PBEsol single point of a bulk crystal, in VASP, 2 runs (1 to 5 atoms): 5 to 323 s each on 16 vCPUs (AMD EPYC).", "RPBE bands of a film, in VASP (16 atoms): 3,511 s on 16 vCPUs (AMD EPYC).", "RPBE single point of a bulk crystal, in VASP, 2 runs (1 to 5 atoms): 37 to 344 s each on 16 vCPUs (AMD EPYC, Intel Xeon)."]}